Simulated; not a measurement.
{"formula": "C20H18B2N2O12", "space_group": "P-1", "property": "effective masses", "method": {"name": "r²SCAN+rVV10 without spin–orbit coupling or phonons, as the bare bands' conductivity masses, averaged over each edge's carriers at 300 K", "program": "The DFT code and BoltzTraP2 26.3.1"}, "notes": ["A carrier's mass is the harmonic mean over directions.", "The distance to the next band is the least at one k-point, among the states within 0.1 eV of the edge.", "A density-of-states mass gives the effective density of states at 300 K, and can lie under the conductivity mass where a band isn't parabolic.", "Values are capped at 50 mₑ. A heavier mass is only rough, and the interpolation's noise can make it far too light.", "Coordinates of k are in the reciprocal axes of the conventional cell.", "The remaining notes are on the crystal's structure and ground state.", "In a crystal of molecules, the gap in r²SCAN+rVV10 was typically 35 to 45% narrower than by G₀W₀ in our tests."], "caution": "Some of these results are doubtful; see the notes after them.", "values": {"electron_mass_mₑ": 7.1, "electron_masses_by_direction_mₑ": {"at 15° from [101]": 3.6, "at 10° from [10−1]": 8.3, "at 3° from the normal to the ac plane": "over 50"}, "electron_density_of_states_mass_mₑ": 6.1, "effective_density_of_conduction_states_at_300_K_per_cm3": 3.8e+20, "conduction_bottom_at": "zone-boundary point k = (0.5, 0.5, 0.5)", "distance_to_the_next_conduction_band_eV": 0.52, "hole_mass_mₑ": 22, "hole_masses_by_direction_mₑ": {"at 19° from a": 13, "at 8° from [1−1−1]": 20, "at 5° from [11−1]": "over 50"}, "hole_density_of_states_mass_mₑ": 15, "effective_density_of_valence_states_at_300_K_per_cm3": 1.5e+21, "valence_top_at": "zone-boundary point k = (0.5, 0, 0)", "distance_to_the_next_valence_band_eV": 0.1}, "structure": {"cell": {"a": 6.246, "b": 8.883, "c": 9.462, "alpha": 82.11, "beta": 71.45, "gamma": 88.92}, "sites": [["C", "2i", 0.0066, 0.0622, 0.1293], ["C", "2i", 0.029, 0.381, 0.7186], ["C", "2i", 0.0355, 0.1048, 0.2718], ["C", "2i", 0.0353, 0.3005, 0.6018], ["C", "2i", 0.1635, 0.959, 0.0621], ["C", "2i", 0.1633, 0.8937, 0.9365], ["C", "2i", 0.2002, 0.3551, 0.7839], ["C", "2i", 0.3464, 0.7786, 0.8919], ["C", "2i", 0.369, 0.2525, 0.7324], ["C", "2i", 0.3655, 0.1773, 0.6153], ["H", "2i", 0.0888, 0.6883, 0.4564], ["H", "2i", 0.1995, 0.4156, 0.876], ["H", "2i", 0.1989, 0.1462, 0.4634], ["H", "2i", 0.244, 0.7757, 0.6986], ["H", "2i", 0.2935, 0.9258, 0.1119], ["H", "2i", 0.3138, 0.3678, 0.0816], ["H", "2i", 0.4285, 0.4115, 0.2792], ["H", "2i", 0.5012, 0.2319, 0.783], ["H", "2i", 0.4926, 0.0975, 0.5685], ["B", "2i", 0.1673, 0.5045, 0.2292], ["O", "2i", 0.1214, 0.8214, 0.6414], ["O", "2i", 0.1779, 0.4304, 0.1111], ["O", "2i", 0.202, 0.062, 0.3086], ["O", "2i", 0.3104, 0.4858, 0.312], ["O", "2i", 0.3792, 0.725, 0.7676], ["O", "2i", 0.4579, 0.7403, 0.9775], ["N", "2i", 0.1993, 0.2024, 0.5537]], "relaxed_in": "r²SCAN+rVV10", "starting_structure": "a measured one from the Crystallography Open Database"}, "ground_state": {"method": "r²SCAN+rVV10", "program": "dft", "energy_above_hull_meV_per_atom": 205, "magnetic_order": "none"}, "notes_on_the_results": {"notes": ["Electrons, whose edge lies at the zone-boundary point k = (0.5, 0.5, 0.5): 3.56 mₑ at 15° from [101], 8.27 at 10° from [10−1] and 54 at 3° from the normal to the ac plane, with a harmonic mean of 7.14. Their density-of-states mass, with all bands and valleys, is 6.09 mₑ. At the edge's own wavevector, the next band lies 0.63 eV higher. Among the states within 0.1 eV of the edge, that vertical distance falls to about 0.52 eV.", "The valence band comes within 0.02 eV of its top at the zone-boundary point k = (0.5, 0.5, 0.5) too.", "Holes, whose edge lies at the zone-boundary point k = (0.5, 0, 0): 13.1 mₑ at 19° from a, 20.3 at 8° from [1−1−1] and 120 at 5° from [11−1], with a harmonic mean of 22.4. Their band comes within 0.02 eV of that edge at the zone-boundary point k = (0.5, 0.5, 0.5), where the gap counts as direct. Their density-of-states mass, with all bands and valleys, is 15.1 mₑ. At the edge's own wavevector, the next band lies 0.13 eV lower. Among the states within 0.1 eV of the edge, that vertical distance falls to about 0.10 eV.", "HSE06 puts the valence top at Γ, so the holes' masses may differ from these."], "on_the_method": {"known_error": "We have no test on crystals of molecules or on bands as narrow as its electrons' and holes', whose masses depend strongly on the functional, and whose real carriers often hop as small polarons."}}, "run_times": {"this_property": ["r²SCAN+rVV10 single point with band energies, 5 runs (54 atoms, 24 k-points): from 8 s (bands at 1 k-point) to 59 s (bands at 320 k-points) on 16 vCPUs (AMD EPYC), summing to 2.4 min.", "BoltzTraP2, band interpolation and Boltzmann transport (54 atoms, 7 bands, 317 irreducible k-points): 3 s on 4 vCPUs (AMD EPYC).", "Together these used 38 vCPU-minutes."]}}